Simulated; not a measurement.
{"formula": "La6Rh3Pd", "space_group": "P2_1/m", "property": "orbital make-up of the electronic states", "method": {"name": "r²SCAN, with Löwdin's projections of the states", "program": "our DFT code", "known_error": "In our tests on 61 crystals, our DFT code and VASP agreed within 0.05 eV on a centre and 1 point on a share nine times in ten, but another choice of orbitals often changes a share by 10 to 60% of itself, and typically moves a centre by 0.1 eV, or by 0.3 for an early metal's d and 0.7 for a metal's p."}, "notes": ["Our DFT code projects the states on free atoms' orbitals, made orthogonal by Löwdin's method, and our own script averages over energy, so counts and shares are approximate.", "A shell's centre is the mean energy of the middle 80% of its filled states, over all its element's atoms, and its marks are the means around their 10% and 90% points. Its count includes its share of the bonds, so a formally empty shell has one too.", "Energies are from the Fermi level, and states are counted down to −12 eV, or −17 for La 5d. A shell may have gaps between its marks, so its centre is a mean and needn't be a level. Weight in a distant band can pull a mark far out, and the centre too.", "Densities of states are of both spins, and are converged to about 5%, except beside narrow peaks and in dips. Those at the Fermi level are averaged over about 0.1 eV, so beside a steep edge they take in its tail.", "The rest of the states lies in shells that aren't named, such as most elements' outer s, or in no orbital, as between the atoms. Most metals' empty p shells aren't projected on, so their neighbours' counts and shares take in part of that weight.", "The d shell of La is wide enough to take in part of the neighbours' states, so its weight in the filled states and at the Fermi level can be too high.", "The f shell of La is empty in the free atom, so its count is mixed in from other states, and its weight in the filled states and at the Fermi level depends much on the projection."], "values": {"filled_shells": {"La 5d": {"electrons_per_atom": 2.0, "centre_eV": -1.99, "lower_mark_eV": -3.4, "upper_mark_eV": -0.3}, "La 4f": {"electrons_per_atom": 0.2, "centre_eV": -2.21, "lower_mark_eV": -3.2, "upper_mark_eV": -0.3}, "Rh 4d": {"electrons_per_atom": 8.3, "centre_eV": -2.72, "lower_mark_eV": -3.3, "upper_mark_eV": -2.2}, "Pd 4d": {"electrons_per_atom": 9.3, "centre_eV": -3.26, "lower_mark_eV": -3.6, "upper_mark_eV": -2.7}}, "states_at_the_fermi_level_per_eV_per_atom": 0.76, "mean_states_per_eV_per_atom_in_ranges_from_the_fermi_level": {"−1.5 to 0 eV": 0.48, "−0.3 to 0 eV": 0.69, "0 to 0.3 eV": 0.75, "0 to 1.5 eV": 1.28}, "shares_at_the_fermi_level_percent": {"La 5d": 67, "La 4f": 6, "Rh 4d": 5, "Pd 4d": 1, "the rest": 21}, "states_at_the_fermi_level_per_eV_per_atom_of_its_element": {"La 5d": 0.84, "La 4f": 0.078, "Rh 4d": 0.13, "Pd 4d": 0.1}}, "structure": {"cell": {"a": 12.061, "b": 4.185, "c": 12.397, "beta": 111.08}, "sites": [["La", "2e", 0.0517, 0.25, 0.3928], ["La", "2e", 0.2369, 0.25, 0.7698], ["La", "2e", 0.4034, 0.25, 0.5672], ["La", "2e", 0.4425, 0.25, 0.1041], ["La", "2e", 0.744, 0.25, 0.7335], ["La", "2e", 0.9044, 0.25, 0.0577], ["Rh", "2e", -0.0016, 0.25, 0.7861], ["Rh", "2e", 0.4184, 0.25, 0.3392], ["Rh", "2e", 0.6688, 0.25, 0.0568], ["Pd", "2e", 0.8072, 0.25, 0.4353]], "relaxed_in": "r²SCAN", "starting_structure": "a calculated one from the Alexandria database"}, "ground_state": {"method": "r²SCAN", "program": "our DFT code", "energy_above_hull_meV_per_atom": 21, "magnetic_order": "none"}, "notes_on_the_results": {"notes": ["Within 1.5 eV of the Fermi level the density of states, per eV and atom and averaged over about 0.1 eV, is highest (1.89) at +1.40 eV. Within 1.5 eV of the Fermi level it is lowest (0.23) at −1.35 eV."]}, "run_times": {"this_property": ["Our DFT code, r²SCAN single point with density of states (20 atoms, 108 k-points, 576-point k-mesh for the density of states): 3.6 min on 16 vCPUs (Intel Xeon)."]}}